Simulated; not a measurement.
{"conductor": "CoSi (B20)", "space_group": "P2_13 (198)", "shape": "a free-standing (100) film with both faces ending in Co and Si that, as cut, lies 0.87 Å above the next layer, of Co and Si", "atoms_in_the_bare_cut's_repeat": "Co6Si6", "nominal_thickness_nm_at_r²SCAN's_lattice": 0.66, "series": ["The (100) films of CoSi (B20) with both faces ending in Co and Si that, as cut, lies 0.87 Å above the next layer, of Co and Si", "Conductors' bare films of about 0.7 nm in thickness"], "about": "The ballistic conductance counts the channels that are open along the current, with the atoms at rest. It's the most that this perfect periodic structure could pass, with ideal contacts, and isn't a resistivity: a real line conducts far less once it's longer than a mean free path, and roughness can scatter its surface's states most.", "method": "Plane-wave PAW DFT in VASP, in r²SCAN, PBEsol and RPBE, at 450 eV, with the datasets Si and Co, about 15 Å of vacuum and no dipole correction. The structure is r²SCAN's, and in PBEsol and RPBE it's scaled evenly to that method's own bulk volume, without being relaxed again. The self-consistent run, which gives the work function, has a Gaussian smearing of 0.06 eV, and k-points that span 60 Å or more. In its fixed potential we took the bands and their slopes at 1700 k-points in r²SCAN, on a mesh that is 3 times as fine near the Fermi level. Our own script then continued each level linearly across its cell of that mesh, found the chemical potential at 300 K, and averaged the number of open channels over the electrons' energies. The bulk's values are calculated likewise, along the same direction. The nominal thickness is that of a layer that holds the conductor's atoms at the bulk's mean volume for an atom. The excess energy is at 0 K, over as much of the bulk crystal as its atoms make. 1 fΩ m² is 10⁻¹⁵ Ω m², and one quantum is 77.5 µS.", "structure_found_by": "It's a flat cut through the crystal. It keeps r²SCAN's bulk lattice along its plane, in the shortest repeat. PBEsol relaxed all its atoms, both as cut and from a shaken start with no symmetry. The shaken one ended no lower, to within 5 meV, so r²SCAN then relaxed the other. Longer repeats and other packings weren't searched, so it needn't be the lowest form, and a real film might reconstruct or break up. r²SCAN's relaxation has 0.1 eV of smearing, and k-points that span 40 Å or more. With those it also tried a start with parallel moments and one with mixed signs. The cell is 0.215 eV lower with moments, so it was relaxed again with them, and the other methods start from those. Each method's final run also started from larger moments, whose state is taken, with no further relaxation, if it's over 3 meV lower. Another magnetic order may be lower still.", "tests": "Our sums gave free electrons' exact conductance within 1% in one, two and three dimensions, but they can miscount at a node or a small gap, usually upwards, unless the mesh there is very fine. Several metals' bulk conductances are within about 1% of those that a second code, our DFT code, gave by another method, and CoSi's and CuAl2's within 3%. A finer mesh moved most tested bulks' by at most about 1%. In seven films, of Cu, Ru, Mo, NiAl, MoP, CoSi and NbAs, a cutoff of 600 eV, 5 Å more vacuum, denser k-points or a finer mesh for the bands moved r²SCAN's conductance by at most 1.1%, its excess energy by 0.4% and its work function by 0.03 eV (0.7%). ", "lab_check": "The conductance hasn't been checked against measurements. The work functions missed our check, on 24 clean faces of ten elements, in films of 1.5 nm or more, against Derry, Kern and Worth's recommended values (as arXiv:1902.07811 quotes them). On average r²SCAN's were 0.28 eV (5.9%) off, PBEsol's 0.20 eV (4.2%) and RPBE's 0.41 eV (8.7%), mostly too low, where our mark was 5%. Their changes between faces were 38 to 43% off, against a mark of 35%, though about 89% had the right sign.", "doubts": ["Some of these results are doubtful; see the notes after them."], "results": {"r²SCAN": {"ballistic_conductance_along": {"[010]": {"in_quanta_of_2e2_over_h_per_nm_of_width": 3.44, "per_area_of_the_cross_section_per_fOhm_m2": 0.405, "the_bulk's_per_fOhm_m2": 0.0657, "over_the_bulk's": 6.16, "quanta_with_the_chemical_potential_shifted_by_eV": {"-0.2": 3.61, "-0.1": 3.91, "+0.1": 2.82, "+0.2": 2.64}, "percent_in_the_up_spin": 57, "conductivity_over_the_bulk's_if_all_states_had_one_lifetime": 10.5}, "[001]": {"in_quanta_of_2e2_over_h_per_nm_of_width": 3.21, "per_area_of_the_cross_section_per_fOhm_m2": 0.379, "the_bulk's_per_fOhm_m2": 0.0657, "over_the_bulk's": 5.77, "quanta_with_the_chemical_potential_shifted_by_eV": {"-0.2": 2.73, "-0.1": 3.27, "+0.1": 3.0, "+0.2": 2.67}, "percent_in_the_up_spin": 64, "conductivity_over_the_bulk's_if_all_states_had_one_lifetime": 8.97}}, "density_of_states_at_the_chemical_potential_per_eV_and_atom_of_the_conductor": 0.376, "the_bulk's_density_of_states": 0.141, "work_function_eV": 4.61, "excess_energy_eV_per_atom": 0.396, "excess_energy_per_nominal_surface_J_m2": 1.98, "moments_in_the_atoms'_spheres_muB": {"least": -0.04, "most": 0.85, "sum": 3.16}}, "PBEsol": {"lengths_scaled_by": 1.0007, "ballistic_conductance_along": {"[010]": {"in_quanta_of_2e2_over_h_per_nm_of_width": 3.34, "per_area_of_the_cross_section_per_fOhm_m2": 0.394, "the_bulk's_per_fOhm_m2": 0.0757, "over_the_bulk's": 5.2, "quanta_with_the_chemical_potential_shifted_by_eV": {"-0.2": 2.69, "-0.1": 2.74, "+0.1": 3.97, "+0.2": 4.09}, "percent_in_the_up_spin": 55, "conductivity_over_the_bulk's_if_all_states_had_one_lifetime": 5.21}, "[001]": {"in_quanta_of_2e2_over_h_per_nm_of_width": 3.42, "per_area_of_the_cross_section_per_fOhm_m2": 0.403, "the_bulk's_per_fOhm_m2": 0.0757, "over_the_bulk's": 5.33, "quanta_with_the_chemical_potential_shifted_by_eV": {"-0.2": 2.84, "-0.1": 3.0, "+0.1": 3.56, "+0.2": 3.29}, "percent_in_the_up_spin": 47, "conductivity_over_the_bulk's_if_all_states_had_one_lifetime": 4.67}}, "density_of_states_at_the_chemical_potential_per_eV_and_atom_of_the_conductor": 0.794, "the_bulk's_density_of_states": 0.159, "work_function_eV": 4.65, "excess_energy_eV_per_atom": 0.454, "excess_energy_per_nominal_surface_J_m2": 2.27, "moments_in_the_atoms'_spheres_muB": {"least": 0.0, "most": 0.23, "sum": 1.16}}, "RPBE": {"lengths_scaled_by": 1.0161, "ballistic_conductance_along": {"[010]": {"in_quanta_of_2e2_over_h_per_nm_of_width": 2.44, "per_area_of_the_cross_section_per_fOhm_m2": 0.283, "the_bulk's_per_fOhm_m2": 0.0754, "over_the_bulk's": 3.75, "quanta_with_the_chemical_potential_shifted_by_eV": {"-0.2": 3.84, "-0.1": 2.46, "+0.1": 4.03, "+0.2": 3.8}, "percent_in_the_up_spin": 70, "conductivity_over_the_bulk's_if_all_states_had_one_lifetime": 4.95}, "[001]": {"in_quanta_of_2e2_over_h_per_nm_of_width": 2.17, "per_area_of_the_cross_section_per_fOhm_m2": 0.252, "the_bulk's_per_fOhm_m2": 0.0754, "over_the_bulk's": 3.34, "quanta_with_the_chemical_potential_shifted_by_eV": {"-0.2": 3.25, "-0.1": 2.14, "+0.1": 3.56, "+0.2": 3.77}, "percent_in_the_up_spin": 57, "conductivity_over_the_bulk's_if_all_states_had_one_lifetime": 3.4}}, "density_of_states_at_the_chemical_potential_per_eV_and_atom_of_the_conductor": 0.489, "the_bulk's_density_of_states": 0.172, "work_function_eV": 4.43, "excess_energy_eV_per_atom": 0.356, "excess_energy_per_nominal_surface_J_m2": 1.72, "moments_in_the_atoms'_spheres_muB": {"least": -0.01, "most": 0.35, "sum": 1.7}}, "PBEsol+SOC": {"no_result": "It's magnetic in PBEsol, and we added spin–orbit coupling only where there are no moments."}}, "agreement_on_the_conductance_per_area": {"[010]": {"range_across_methods_as_percent_of_their_mean": 34, "it_is": "above the bulk's in every method"}, "[001]": {"range_across_methods_as_percent_of_their_mean": 44, "it_is": "above the bulk's in every method"}}, "inside_the_film": {"about": "In r²SCAN. The shares of the conductance along [010] weigh each state by its projections on the atoms' spheres, which favour d orbitals.", "layers": 12, "spacings_of_the_top_layers_in_the_bulk_and_here_A": [[0.047, -0.025], [0.821, 0.61], [0.047, 0.255]], "percent_of_the_conductance_by_layer_from_the_top": [["Co", 13.9], ["Si", 1.9], ["Si", 3.2], ["Co", 18.7], ["Co", 11.1], ["Si", 1.1], ["Si", 1.1], ["Co", 11.1], ["Co", 18.7], ["Si", 3.2], ["Si", 1.9], ["Co", 13.9]]}, "structure_in_r²SCAN": {"repeat_A": [[4.3833, 0.0, 0.0], [0.0, 4.3833, 0.0]], "currents'_directions": {"[010]": [1.0, 0.0, 0.0], "[001]": [0.0, 1.0, 0.0]}, "atoms_A": [["Co", 5.036, 5.005, 7.602], ["Si", 5.864, 2.822, 7.577], ["Si", 7.232, 5.069, 8.187], ["Co", 3.711, 2.839, 8.442], ["Co", 5.969, 3.775, 9.724], ["Si", 5.058, 5.923, 9.747], ["Si", 3.708, 3.731, 10.553], ["Co", 7.181, 5.967, 10.576], ["Co", 5.056, 5.031, 11.858], ["Si", 5.918, 2.878, 12.113], ["Si", 7.286, 5.013, 12.723], ["Co", 3.731, 2.813, 12.698]], "their_moments_muB": [0.84, -0.04, -0.01, 0.25, 0.54, -0.02, -0.02, 0.54, 0.25, -0.01, -0.04, 0.84]}, "notes_on_the_results": {"doubts": ["It has moments in r²SCAN, unlike the bulk in these runs. r²SCAN tends to overestimate a metal's moments, so they may be too large or spurious.", "The methods differ by over half on the largest moment, which is part of their spread.", "In RPBE the conductance changes by over half within 0.1 eV of the chemical potential, so a small error in the levels would move it much."]}, "run_times": ["r²SCAN relaxation of a bulk crystal, in VASP, 2 runs (8 atoms): 38 to 70 s each on 16 vCPUs (AMD EPYC).", "r²SCAN bands of a bulk crystal, in VASP (8 atoms): 986 s on 32 vCPUs (Intel Xeon).", "PBEsol relaxation of a bulk crystal, in VASP, 2 runs (8 atoms): 15 to 37 s each on 16 vCPUs (AMD EPYC).", "PBEsol bands of a bulk crystal, in VASP (8 atoms): 560 s on 32 vCPUs (AMD EPYC).", "RPBE relaxation of a bulk crystal, in VASP, 2 runs (8 atoms): 25 to 71 s each on 16 vCPUs (AMD EPYC).", "RPBE bands of a bulk crystal, in VASP (8 atoms): 476 s on 32 vCPUs (Intel Xeon).", "PBEsol bands with spin–orbit coupling of a bulk crystal, in VASP (8 atoms): 2,521 s on 32 vCPUs (AMD EPYC).", "PBEsol relaxation of a film, in VASP, 2 runs (12 atoms): 204 to 314 s each on 16 vCPUs (AMD EPYC).", "r²SCAN relaxation of a film, in VASP, 2 runs (12 atoms): 258 to 1,468 s each on 16 vCPUs (AMD EPYC).", "r²SCAN single point of a film, in VASP, 3 runs (12 atoms): 595 to 1,377 s each on 16 vCPUs (AMD EPYC, Intel Xeon).", "r²SCAN bands of a film, in VASP (12 atoms): 10,550 s on 16 vCPUs (AMD EPYC).", "r²SCAN single point of a bulk crystal, in VASP (8 atoms): 175 s on 16 vCPUs (AMD EPYC).", "PBEsol bands of a film, in VASP (12 atoms): 6,712 s on 16 vCPUs (Intel Xeon).", "PBEsol single point of a film, in VASP (12 atoms): 290 s on 16 vCPUs (Intel Xeon).", "PBEsol single point of a bulk crystal, in VASP (8 atoms): 135 s on 16 vCPUs (Intel Xeon).", "RPBE bands of a film, in VASP (12 atoms): 7,248 s on 16 vCPUs (AMD EPYC).", "RPBE single point of a film, in VASP (12 atoms): 350 s on 16 vCPUs (AMD EPYC).", "RPBE single point of a bulk crystal, in VASP (8 atoms): 84 s on 16 vCPUs (AMD EPYC)."]}